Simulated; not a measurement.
{"formula": "Ca3Se2S", "space_group": "P-3m1", "property": "large polarons", "method": {"name": "r²SCAN+rVV10, by Fröhlich's model and Feynman's solution of it, from the band masses, the Born charges and the vibrations at Γ, with the response to a field in r²SCAN", "program": "dft", "known_error": "In our tests on six simple semiconductors and halides, the electrons' coupling lay within 20% of the value that follows from measurements in five (listed by Devreese, arXiv:cond-mat/0004497) and was half of it in CuCl (whose measured phonon we took from memory), and holes, edges of d or f bands and compounds of Pb, Bi or Po weren't tested."}, "notes": ["Spin–orbit coupling is left out. Where an edge is made of the levels of Se, other than s levels, it can change that carrier's mass severalfold, and the other values change with the mass.", "Masses are in electron masses, at the polar phonons' energy from each band edge, and α is the Fröhlich coupling. The model leaves out short-range forces, which can trap a carrier whatever its α.", "The remaining notes are on the crystal's structure and ground state.", "The gap in r²SCAN+rVV10 is typically 20 to 30% too narrow, by our tests."], "values": {"electron_frohlich_coupling": 1.4, "electron_polaron_binding_meV": 52, "electron_polaron_mass_m_e": 0.54, "hole_frohlich_coupling": 1.65, "hole_polaron_binding_meV": 62, "hole_polaron_mass_m_e": 0.91, "mean_longitudinal_polar_phonon_meV": 37}, "structure": {"cell": {"a": 4.122, "c": 10.1}, "sites": [["Ca", "1a", 0, 0, 0], ["Ca", "2d", "1/3", "2/3", 0.341], ["Se", "2d", "1/3", "2/3", 0.8296], ["S", "1b", 0, 0, 0.5]], "relaxed_in": "r²SCAN+rVV10", "starting_structure": "a calculated one from the Open Quantum Materials Database"}, "ground_state": {"method": "r²SCAN+rVV10", "program": "dft", "energy_above_hull_meV_per_atom": 6, "magnetic_order": "none"}, "notes_on_the_results": {"notes": ["ε∞ is 4.96 and ε₀ is 10.7, and 1/ε∞ − 1/ε₀, as a mean over directions, is 0.109. The longitudinal polar modes that screen most lie at about 37 meV.", "Electrons, at M: the conductivity mass is 0.40, and α uses ⟨√m⟩² = 0.45. Summed over the polar modes, α is 1.40, and with a mean phonon of 37 meV the length √(ħ/2mω) is 15.3 Å. The polaron is bound by 52.2 meV, and its mass is 0.54. With the band's anisotropy, the coupling is taken to add to the polaron's mass as α = 1.58 would in a round band. By direction and band, the masses run from about 0.29 to 1.4 or more, so one mass stands for them only roughly.", "Holes, at Γ: the conductivity mass is 0.65, and α uses ⟨√m⟩² = 0.62, over 2 bands. Summed over the polar modes, α is 1.65, and with a mean phonon of 37 meV the length √(ħ/2mω) is 12.9 Å. The polaron is bound by 61.9 meV, and its mass is 0.91. The bands' mixing, which is left out, would make the polaron heavier. By direction and band, the masses run from about 0.22 to 1.1 or more, so one mass stands for them only roughly."]}, "run_times": {"this_property": ["r²SCAN+rVV10 finite-difference Γ-point phonons with their ground state (6 atoms, 72 k-points): 20 s on 16 vCPUs (Intel Xeon).", "r²SCAN DFPT permittivity and Born charges with their ground state (6 atoms, 72 k-points, further k-points of its own for the field's response): 20 s on 4 vCPUs (AMD EPYC).", "r²SCAN+rVV10 single point with band energies, 2 runs (6 atoms, 72 k-points): 13 s (bands at 98 k-points) and 14 s (bands at 56 k-points) on 4 vCPUs (Intel Xeon).", "Together these used 8.5 vCPU-minutes."]}}